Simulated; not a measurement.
{"formula": "Sr2Zn4InSi3", "space_group": "P-4m2", "property": "plasma frequency and Fermi velocity", "method": {"name": "r²SCAN", "program": "The DFT code and BoltzTraP2 26.3.1", "known_error": "In our tests on 28 metals, its plasma frequencies missed the measured ones by 13% in the median and were mostly too high, most of all in the magnets Fe and FeSn, at 1.7 and 2.6 times the measured."}, "notes": ["BoltzTraP2 interpolated the bands from 1650 irreducible k-points. The sums over the Fermi surface are at 300 K, without spin–orbit coupling. The plasma frequency is Drude's, unscreened. All electrons are taken to have one mean free path λ, which isn't calculated. Correlations that make electrons heavier are left out."], "structure": {"cell": {"a": 4.317, "c": 10.791}, "sites": [["Sr", "2g", 0, 0.5, 0.2377], ["Zn", "1a", 0, 0, 0], ["Zn", "1b", 0.5, 0.5, 0], ["Zn", "2g", 0, 0.5, 0.6467], ["In", "1c", 0.5, 0.5, 0.5], ["Si", "1d", 0, 0, 0.5], ["Si", "2g", 0, 0.5, 0.872]], "relaxed_in": "r²SCAN", "starting_structure": "a calculated one from the Alexandria database"}, "values": {"plasma_frequency_eV": 4.27, "rms_fermi_velocity_1e5_m_per_s": 8.48, "resistivity_times_mean_free_path_1e-16_ohm_m2": 26.2, "lowest_plasma_frequency_eV": 1.31, "highest_plasma_frequency_eV": 5.14, "resistivity_times_mean_free_path_along_best_axis_1e-16_ohm_m2": 18.4, "resistivity_times_mean_free_path_along_worst_axis_1e-16_ohm_m2": 161}, "ground_state": {"method": "r²SCAN", "program": "dft", "energy_above_hull_meV_per_atom": 36, "magnetic_order": "none"}, "notes_on_the_results": {"notes": ["The plasma frequency is 5.14 eV in the ab plane and 1.31 along c, with a root mean square of 4.27. On their own k-mesh, these sums have 0.19 states per eV and atom at the Fermi level.", "The resistivity times λ is 18.4 × 10⁻¹⁶ Ω m² in the ab plane and 161 along c, with a harmonic mean of 26.2."]}, "run_times": {"this_property": ["r²SCAN single point with band energies (10 atoms, 256 k-points, bands at 50 k-points): 25 s on 4 vCPUs (AMD EPYC).", "r²SCAN single point with band energies, 8 runs (10 atoms, 256 k-points): from 12 s (bands at 105 k-points) to 38 s (bands at 1,650 k-points) on 16 vCPUs (AMD EPYC), summing to 2.7 min.", "BoltzTraP2, band interpolation and Boltzmann transport, 5 runs (10 atoms, 4 bands): from 4 s (252 irreducible k-points) to 17 s (1,650 irreducible k-points) on 4 vCPUs (AMD EPYC), summing to 38 s.", "Together these used 47 vCPU-minutes."]}}